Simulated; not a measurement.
{"formula": "Rb3Ta(O2)4", "space_group": "I-42m", "property": "refractive index and optical absorption", "method": {"name": "r²SCAN by independent particles, moved to HSE06's gap, without excitons, local fields, phonons or spin–orbit coupling", "program": "dft", "known_error": "In our tests on 54 crystals with direct gaps over 1.2 eV, it missed the refractive index measured below the gap by 3% on average, while Abbe numbers were about a quarter too high, and absorption near the edge was often only half the measured."}, "notes": ["The onsets share the error of HSE06's gap. In our tests on 35 oxides of early transition metals to which it gave over 4 eV, HSE06's gap was always wider than the measured one, mostly an edge of absorption, by 1.0 eV on average.", "Coordinates of k are in the reciprocal axes of the conventional cell.", "The remaining notes are on the crystal's structure and ground state.", "In a wide-gap oxide of Ti, V, Nb, Ta, Mo or W, the gap in r²SCAN is typically 0 to 15% below the measured edge of absorption, by our tests."], "values": {"refractive_index_at_long_wavelengths": 1.66, "electronic_permittivity": 2.76, "refractive_index_at_589_nm": 1.68, "refractive_index_at_589_nm_by_polarisation": {"across c": 1.65, "along c": 1.74}, "birefringence_at_long_wavelengths": 0.09, "birefringence_at_589_nm": 0.093, "abbe_number": 57, "onset_of_direct_absorption_at_1_per_μm_eV": 5.74, "onset_above_band_gap_eV": 0.28, "onset_of_direct_absorption_at_10_per_μm_eV": 6.02, "direct_absorption_at_589_nm_per_μm": 0, "efficiency_of_an_ideal_solar_cell_0.5_μm_thick_by_direct_absorption_percent": 0.0}, "structure": {"cell": {"a": 7.096, "c": 7.977}, "sites": [["Rb", "2a", 0, 0, 0], ["Rb", "4d", 0, 0.5, 0.25], ["Ta", "2b", 0, 0, 0.5], ["O", "8i", 0.135, 0.135, 0.3153], ["O", "8i", 0.2045, 0.2045, 0.4809]], "relaxed_in": "r²SCAN", "starting_structure": "a calculated one from the Materials Project"}, "ground_state": {"method": "r²SCAN", "program": "dft", "energy_above_hull_meV_per_atom": 96, "magnetic_order": "none"}, "notes_on_the_results": {"notes": ["Every transition is moved up by 1.52 eV, which makes the least direct gap 5.62 eV, as in HSE06. The band gap in HSE06 is 5.45 eV, and without phonons nothing is absorbed between the two.", "The transition across r²SCAN's least direct gap, at a point near k = (0, 0, 0.68), is forbidden or nearly so: its Kane energy 2|p|²/m is under 0.01 eV. The first transition at that point whose mean Kane energy is 1 eV or more lies 2.90 eV higher.", "Some polarisation reaches 1 per μm at 5.72 eV, and at 5.82 eV all of them do, a spread of 0.10 eV. By axis, it is first reached at 5.72 eV across c and 5.82 eV along c.", "Up to 13 eV, the mean ε₂, smoothed, has 6 peaks, of which the lowest in energy and the most prominent are 0.64 at 6.2 eV, 1.9 at 8.4 eV, 5.0 at 10.3 eV and 4.7 at 12.0 eV."]}, "run_times": {"this_property": ["HSE06 single point with band energies (12 atoms, 3×3×3 k-mesh, bands at 4 k-points): 12 s on 16 vCPUs (AMD EPYC).", "r²SCAN single point with independent-particle optics, 2 runs (12 atoms, 5×5×5 k-mesh): 15 s (1 k-point for the optics, 28 empty bands) and 1.7 min (47 empty bands) on 4 vCPUs.", "Together these used 11 vCPU-minutes."]}}